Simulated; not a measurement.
{"material": "amorphous SiO₂/largely crystalline HfO₂ with an oxide layer of 50% V and 50% Y", "family": "dipole layers between amorphous silica and largely crystalline hafnia", "design": {"dopant": "V", "codopant": "Y", "share": 50}, "added_cations_1e14_per_cm2": {"V": 3.63, "Y": 3.63}, "method": "Learned potentials made this structure. NEP89 quenched the two films, and PET-MAD relaxed them, and then, with every mass set to 25 u, melted the middle of the stack at 5000 K, held it at 3200 K for 4.5 ps, cooled it to 1400 K in 9 ps and then to 100 K, and relaxed it. r²SCAN at 500 eV (PAW, Γ point, dipole correction) then relaxed it for up to 12 steps, towards 0.12 eV/Å. Atoms tagged 0 stayed where the potentials put them, and those tagged 2 moved as one body. The undoped stacks' and crystalline oxides' values were calculated beforehand in the DFT code, with the same PAW files. A threshold shift is the vacuum step of a blank, which is the same stack with a layer of HfO₂, less this stack's.", "check_against_measurements": "This method missed its check: for six elements, differences between mean shifts were 0.32 V off, where 0.25 was allowed and predicting no change gives 0.44. That supports a large change's direction, and not its size. The other quantities are unchecked. No measured shift was compared for V. Measured with Y alone, in other stacks: −0.14 V for 0.1 nm of its oxide, and −0.22 V for 0.7 nm (Zheng et al., IEEE Transactions on Electron Devices, 2022).", "limits": "There is no silicon channel, gate metal or fixed charge, and the layer was put at the interface by hand. The potentials have no explicit long-range electrostatics. PET-MAD's energies favour large dipoles more than r²SCAN's do, so it probably exaggerates differences between layers. The slab's free faces can set its gap. The melt's height is fixed by an assumed volume for each oxide, which the added thickness mostly repeats.", "note": "This is one small glass. Its step scatters from glass to glass by 0.6 to 1.2 V, depending on the layer, so only the mean of many is a prediction. A state's shares are as the DFT code divides it among the atoms, and another division would give other shares.", "zero_of_the_shifts": "The blank only adds HfO₂ to HfO₂, which should shift nothing, yet its vacuum step lies 0.26 ± 0.05 V from that of the stack with no layer, for an unknown cause. So the zero of these shifts is unsure by about that much, and those from the blank were mostly more negative than the measured ones. This layer's mean shift is negative from the blank and positive from the stack with no layer, so the calculation doesn't show which way it moves a threshold.", "threshold_shift_of_all_cells_V": {"mean": -0.261, "standard_error": 0.068, "cells": 127, "mean_from_the_stack_with_no_layer": 0.007}, "r2SCAN": {"vacuum_step_hafnia_less_silica_eV": -0.418, "slab_gap_eV": 2.061, "highest_filled_state_shares": {"O": 0.94, "Si": 0.0, "Hf": 0.05, "V": 0.01, "Y": 0.0}, "lowest_empty_state_shares": {"O": 0.25, "Si": 0.0, "Hf": 0.03, "V": 0.7, "Y": 0.02}, "threshold_shift_V": -1.436, "largest_force_left_eV_per_angstrom": 0.15, "dopants": {"V": {"effective_coordination_number": 4.0, "oxygen_bond_angstrom": 1.738, "share_of_its_oxygens_on_Si": 0.0, "share_of_its_oxygens_on_Hf": 0.82}, "Y": {"effective_coordination_number": 4.89, "oxygen_bond_angstrom": 2.25, "share_of_its_oxygens_on_Si": 0.58, "share_of_its_oxygens_on_Hf": 0.47}}, "Si_O_Si_bridges": 42, "oxygens_on_one_Si": 12, "O_O_bonds": 0}, "structure_from_the_learned_potentials": {"cell_angstrom": [10.5, 10.5, 30.0], "elements": "O O O O O O O O O O Si O O Si O Si O Si Si Si O O Si O Si Si O O O O O O O O O Si Si Si Si O O O O Si Si Si Si O O O O O O Si O Si Si Si O Si Si O O O Si O O O O O O O Hf O O Hf O O O Hf Hf O Hf O Hf Hf Hf Hf O Hf O O Hf O O O Hf Hf Hf O O O O O O O O O O O O Hf Hf O Hf Hf O O O Hf O O Hf O O O O O Hf O O O O O O Hf O O Hf O O O O Hf V O Y O V O V O Y O O O O Y O O O O O V O O Y O", "tags": "000000101001100110010111001110000001011111110011010100101011101010111111111211222211112211212122112222211112221211221211111121212122122122112222111111111111111111111111", "positions_angstrom": [[5.554, 1.892, 6.417], [6.562, 4.452, 5.908], [10.26, 9.547, 7.854], [0.335, 1.472, 8.973], [4.855, 10.169, 7.781], [3.696, 0.195, 5.44], [8.488, 7.187, 13.163], [0.95, 10.071, 5.527], [4.572, 1.816, 14.258], [6.982, 8.707, 7.882], [5.445, 3.518, 6.711], [3.611, 7.609, 13.846], [6.605, 8.55, 14.321], [2.313, 3.588, 6.344], [0.058, 5.784, 8.12], [4.311, 6.257, 9.464], [1.957, 5.805, 12.861], [0.138, 5.9, 6.505], [1.889, 1.726, 8.576], [2.088, 7.359, 13.407], [4.656, 7.613, 8.686], [1.68, 8.303, 12.116], [1.946, 8.758, 10.597], [7.79, 3.983, 10.221], [2.177, 0.62, 5.9], [10.296, 10.442, 9.182], [6.183, 3.367, 12.322], [2.628, 1.778, 12.528], [8.371, 1.943, 11.851], [8.821, 9.131, 5.823], [3.919, 3.954, 6.253], [5.776, 3.847, 8.301], [0.394, 7.495, 6.155], [2.238, 0.575, 7.509], [6.264, 9.827, 5.641], [4.747, 10.221, 11.156], [7.304, 8.705, 6.268], [3.442, 2.238, 11.211], [1.438, 6.016, 9.092], [1.627, 7.574, 9.508], [8.993, 0.017, 10.154], [5.789, 5.684, 9.871], [3.421, 9.441, 10.567], [2.558, 5.219, 11.494], [7.601, 5.665, 6.351], [6.919, 4.729, 9.105], [8.99, 0.425, 11.77], [1.065, 7.86, 14.531], [7.612, 5.646, 7.973], [3.69, 6.399, 11.019], [9.173, 5.46, 5.904], [10.386, 0.33, 12.537], [2.057, 3.175, 7.892], [10.387, 9.056, 6.311], [0.945, 9.878, 10.145], [5.102, 0.3, 6.297], [8.128, 8.702, 13.771], [5.566, 8.991, 8.647], [1.3, 5.139, 10.449], [3.051, 2.375, 13.998], [7.697, 3.419, 11.806], [7.103, 7.134, 5.814], [9.227, 9.022, 14.906], [1.957, 2.213, 5.478], [7.902, 5.734, 13.676], [1.336, 4.87, 5.994], [5.866, 9.495, 10.173], [6.306, 5.733, 13.309], [3.448, 3.868, 11.279], [3.025, 5.644, 8.623], [2.721, 1.749, 9.893], [4.796, 1.338, 11.067], [4.769, 8.159, 18.79], [1.756, 2.015, 14.9], [5.695, 3.605, 17.587], [1.325, 7.176, 23.027], [4.98, 9.782, 12.675], [8.739, 2.931, 17.071], [8.325, 5.81, 24.503], [10.075, 4.511, 24.132], [4.827, 1.927, 23.03], [4.827, 5.808, 24.499], [10.036, 0.051, 20.508], [6.612, 1.568, 19.008], [6.71, 5.216, 17.02], [5.391, 3.933, 14.108], [6.573, 9.76, 24.129], [6.578, 4.514, 24.13], [1.239, 2.819, 17.707], [6.468, 5.63, 20.365], [6.574, 8.287, 22.737], [4.847, 6.901, 20.865], [1.324, 1.925, 23.031], [0.726, 7.14, 17.606], [1.324, 8.616, 24.552], [8.323, 0.558, 24.507], [3.172, 5.63, 20.451], [8.454, 2.649, 19.166], [10.073, 9.762, 24.13], [3.076, 3.037, 22.746], [10.075, 3.037, 22.744], [8.322, 8.617, 24.549], [4.828, 3.367, 24.556], [10.209, 3.776, 19.746], [2.428, 3.873, 19.747], [4.791, 1.579, 20.904], [8.259, 9.654, 20.794], [4.822, 0.558, 24.502], [10.075, 8.287, 22.74], [3.075, 8.288, 22.74], [3.253, 1.296, 18.788], [8.324, 7.175, 23.025], [4.836, 2.661, 19.044], [5.909, 6.434, 18.476], [4.824, 7.176, 23.025], [3.076, 4.511, 24.132], [2.885, 9.328, 18.801], [1.326, 5.806, 24.5], [9.589, 1.578, 15.042], [6.56, 0.144, 20.472], [10.025, 1.304, 18.966], [4.806, 9.561, 20.358], [1.372, 7.947, 19.192], [1.352, 1.668, 20.821], [8.326, 3.368, 24.557], [8.031, 7.022, 20.6], [10.072, 5.758, 22.544], [7.595, 4.458, 19.235], [8.325, 1.925, 23.032], [4.903, 4.306, 20.27], [1.324, 3.365, 24.56], [3.068, 0.509, 22.546], [6.786, 9.015, 18.897], [3.075, 5.76, 22.546], [10.071, 0.509, 22.547], [3.051, 0.18, 20.479], [4.825, 8.616, 24.553], [6.572, 0.51, 22.546], [0.347, 3.022, 15.969], [8.402, 7.098, 17.868], [1.322, 0.557, 24.504], [6.577, 5.76, 22.542], [6.578, 3.038, 22.743], [3.074, 9.763, 24.13], [8.288, 8.096, 19.213], [7.096, 3.02, 14.889], [5.337, 10.288, 14.955], [3.406, 3.95, 14.001], [3.316, 10.478, 17.288], [8.036, 9.81, 12.556], [1.048, 2.869, 19.421], [9.904, 8.833, 19.178], [10.096, 6.864, 15.895], [1.494, 6.769, 20.825], [2.024, 10.243, 16.274], [4.558, 9.132, 16.969], [8.518, 4.505, 12.772], [5.308, 7.564, 12.709], [3.196, 6.818, 18.852], [0.29, 4.821, 15.535], [7.161, 0.559, 15.988], [4.334, 1.09, 16.608], [5.426, 5.258, 15.645], [8.036, 1.942, 15.748], [8.113, 5.684, 15.311], [1.318, 9.591, 20.685], [0.525, 10.212, 14.424], [8.318, 1.716, 20.942]]}, "structure_after_r2SCAN": {"cell_angstrom": [10.5, 10.5, 30.0], "elements": "O O O O O O O O O O Si O O Si O Si O Si Si Si O O Si O Si Si O O O O O O O O O Si Si Si Si O O O O Si Si Si Si O O O O O O Si O Si Si Si O Si Si O O O Si O O O O O O O Hf O O Hf O O O Hf Hf O Hf O Hf Hf Hf Hf O Hf O O Hf O O O Hf Hf Hf O O O O O O O O O O O O Hf Hf O Hf Hf O O O Hf O O Hf O O O O O Hf O O O O O O Hf O O Hf O O O O Hf V O Y O V O V O Y O O O O Y O O O O O V O O Y O", "tags": "000000101001100110010111001110000001011111110011010100101011101010111111111211222211112211212122112222211112221211221211111121212122122122112222111111111111111111111111", "positions_angstrom": [[5.554, 1.892, 6.417], [6.562, 4.452, 5.908], [10.26, 9.547, 7.854], [0.335, 1.472, 8.973], [4.855, 10.169, 7.781], [3.696, 0.195, 5.44], [8.376, 6.965, 13.01], [0.95, 10.071, 5.527], [4.516, 1.53, 14.402], [6.982, 8.707, 7.882], [5.445, 3.518, 6.711], [3.723, 7.45, 13.768], [6.624, 8.334, 14.234], [2.313, 3.588, 6.344], [0.058, 5.784, 8.12], [4.307, 6.245, 9.432], [1.993, 5.703, 12.817], [0.138, 5.9, 6.505], [1.889, 1.726, 8.576], [2.18, 7.226, 13.408], [4.656, 7.613, 8.686], [1.701, 8.3, 12.204], [1.916, 8.723, 10.646], [7.73, 3.887, 10.194], [2.177, 0.62, 5.9], [10.296, 10.442, 9.182], [6.111, 3.179, 12.294], [2.682, 1.586, 12.502], [8.281, 1.77, 11.793], [8.821, 9.131, 5.823], [3.919, 3.954, 6.253], [5.776, 3.847, 8.301], [0.394, 7.495, 6.155], [2.238, 0.575, 7.509], [6.264, 9.827, 5.641], [4.738, 10.107, 11.16], [7.304, 8.705, 6.268], [3.479, 2.13, 11.21], [1.429, 5.974, 9.1], [1.565, 7.502, 9.618], [8.965, -0.065, 10.097], [5.799, 5.697, 9.87], [3.407, 9.358, 10.557], [2.582, 5.105, 11.455], [7.601, 5.665, 6.351], [6.919, 4.729, 9.105], [8.932, 0.275, 11.721], [1.164, 7.632, 14.564], [7.612, 5.646, 7.973], [3.687, 6.308, 10.985], [9.173, 5.46, 5.904], [10.342, 0.184, 12.459], [2.057, 3.175, 7.892], [10.387, 9.056, 6.311], [0.948, 9.856, 10.14], [5.102, 0.3, 6.297], [8.136, 8.487, 13.667], [5.566, 8.991, 8.647], [1.336, 5.014, 10.402], [3.032, 2.099, 14.024], [7.615, 3.247, 11.75], [7.103, 7.134, 5.814], [9.299, 8.75, 14.735], [1.957, 2.213, 5.478], [7.849, 5.515, 13.609], [1.336, 4.87, 5.994], [5.873, 9.424, 10.178], [6.23, 5.508, 13.345], [3.472, 3.76, 11.308], [3.013, 5.669, 8.577], [2.748, 1.708, 9.873], [4.816, 1.216, 11.045], [4.9, 7.487, 18.668], [1.706, 1.639, 14.83], [6.042, 2.944, 17.434], [1.436, 6.432, 22.905], [4.971, 9.607, 12.649], [8.825, 2.53, 16.973], [8.435, 5.066, 24.381], [10.186, 3.767, 24.01], [4.938, 1.183, 22.908], [4.938, 5.064, 24.377], [10.15, -0.627, 20.377], [6.796, 0.82, 18.864], [6.965, 4.656, 16.98], [5.368, 3.671, 14.143], [6.684, 9.016, 24.007], [6.688, 3.77, 24.008], [1.271, 2.363, 17.599], [6.534, 4.891, 20.278], [6.684, 7.543, 22.615], [4.954, 6.19, 20.772], [1.435, 1.181, 22.909], [0.851, 6.546, 17.482], [1.434, 7.872, 24.43], [8.434, -0.186, 24.384], [3.281, 4.943, 20.334], [8.569, 1.969, 19.059], [10.184, 9.018, 24.008], [3.187, 2.293, 22.623], [10.186, 2.293, 22.622], [8.433, 7.873, 24.427], [4.939, 2.623, 24.434], [10.261, 3.043, 19.735], [2.373, 3.245, 19.791], [4.928, 0.875, 20.719], [8.381, 8.933, 20.686], [4.932, -0.186, 24.38], [10.186, 7.543, 22.618], [3.186, 7.544, 22.618], [3.192, 0.728, 18.708], [8.435, 6.431, 22.902], [5.048, 1.878, 18.742], [6.06, 5.782, 18.419], [4.935, 6.432, 22.903], [3.187, 3.767, 24.01], [2.921, 8.753, 18.586], [1.436, 5.062, 24.378], [9.583, 1.236, 14.92], [6.675, -0.576, 20.352], [10.13, 0.625, 18.796], [4.868, 8.871, 20.202], [1.499, 7.278, 19.095], [1.412, 0.946, 20.717], [8.436, 2.624, 24.434], [8.139, 6.311, 20.508], [10.183, 5.014, 22.422], [7.756, 3.786, 19.219], [8.436, 1.181, 22.91], [4.967, 3.611, 19.959], [1.435, 2.621, 24.437], [3.178, -0.235, 22.423], [6.904, 8.32, 18.824], [3.186, 5.016, 22.423], [10.181, -0.235, 22.424], [3.128, -0.462, 20.352], [4.935, 7.872, 24.431], [6.683, -0.234, 22.423], [0.311, 2.671, 15.917], [8.527, 6.416, 17.786], [1.433, -0.187, 24.382], [6.687, 5.016, 22.42], [6.688, 2.294, 22.62], [3.184, 9.019, 24.008], [8.407, 7.403, 19.168], [7.152, 2.725, 14.767], [5.24, 9.939, 14.901], [3.371, 3.678, 14.056], [3.53, 9.919, 17.246], [8.018, 9.603, 12.459], [1.119, 2.195, 19.322], [10.014, 8.158, 19.076], [10.177, 6.481, 15.805], [1.602, 6.069, 20.706], [2.635, 9.86, 15.846], [4.753, 8.596, 16.93], [8.46, 4.314, 12.687], [5.409, 7.365, 12.582], [3.316, 6.197, 18.756], [0.296, 4.443, 15.401], [7.18, 0.196, 15.771], [4.725, 0.612, 16.928], [5.539, 4.841, 15.741], [8.036, 1.593, 15.622], [8.166, 5.416, 15.204], [1.436, 8.891, 20.569], [0.601, 9.942, 14.245], [8.433, 0.985, 20.813]]}, "run_times": ["melt and quench of 2 cells with the learned potential PET-MAD, 64 runs (168 atoms): 2,280 to 5,525 s each on 4 vCPUs (AMD EPYC, Intel Xeon).", "r²SCAN relaxation, 128 runs (168 atoms): 89 to 735 s each on 16 vCPUs (AMD EPYC, Intel Xeon).", "HSE06 single point, 4 runs (168 atoms): 454 to 712 s each on 16 vCPUs (AMD EPYC)."]}